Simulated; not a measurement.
{"material": "amorphous Ta₅₉Ba₂₃Si₁₈ oxide", "family": "optical oxide films and glasses", "design": {"base": "Ta", "second": "Si", "second_percent": 18, "third": "Ba", "third_percent": 23, "fourth": null, "fourth_percent": 0}, "nominal_atomic_percent": {"Ba": 7.5, "O": 67.37, "Si": 5.87, "Ta": 19.25}, "method": "One cell of this glass, which learned potentials quenched from the melt and DFT then relaxed. One cell's values scatter about the glass's. Springs kept the hot anions from pairing. So fast a quench leaves more disorder than a real glass has, and the composition may really crystallise or unmix. VASP then calculated the cells in r²SCAN+rVV10 at one k-point, without spin. A cell counts as relaxed if no force is over 0.15 eV/Å. A learned potential proposes how the ions follow a strain or a field, and directions in which it slides are pinned. That can leave one cell's modulus a fifth too high. The moduli are Voigt's averages, an upper bound. Neighbours are counted within 1.32 times the cation's usual distance to its three nearest anions, and their means are over the cations. The mean bond length averages each kind of bond's median. The formation energy is from the elements' crystals and molecules, whose runs had their own cutoff and k-meshes, with no correction. The electrons' responses are plain r²SCAN's. The spectrum is of independent electrons on a finer mesh, with the empty bands raised by HSE06's shift. Tauc's line is fitted where α is 30,000 to 200,000 per cm, and no gap is given where it ends well below the cells' lowest transitions. The index is at 633 nm, from ε∞ in a finite field, with that spectrum's dispersion.", "check_against_measurements": {"summary": "Against measurements on dense films and bulk glasses of oxides and oxynitrides, this method's mean error, and its root-mean-square error in a change, were: density 1% low and 5% (45 cases); Young's modulus 18% low and 21% (29 cases); index 1% high and 3% (34 cases); dielectric constant κ 3% low and 37% (76 cases); Tauc gap 13% low and 23% (31 cases, and 1 with no value). Over amorphous materials of all sorts, they were 1% high and 2% for 50 bond lengths, and 1% high and 13% for 53 coordination numbers. No formation energy or thermal conductivity was compared.", "properties": {"density": {"bar": "met", "least_change_taken_as_resolved": "12%"}, "Young's modulus": {"bar": "missed, with an error in a change of 21% (23% among films), against a bar of 11% and 64% for predicting no change", "least_change_taken_as_resolved": "26%"}, "refractive index": {"bar": "missed, with an error in a change of 4.1% among films, against a bar of 3.5% and 19% for predicting no change", "least_change_taken_as_resolved": "7%"}, "dielectric constant κ": {"bar": "missed, with an error in a change of 37% (45% among films), against a bar of 15% and 90% for predicting no change", "least_change_taken_as_resolved": "57%"}, "Tauc gap": {"bar": "missed, with an error in a change of 23%, against a bar of 9% and 39% for predicting no change", "least_change_taken_as_resolved": "26%"}, "mean bond length": {"bar": "missed, with an error in a change of 2.7% among films, against a bar of 2% and 22% for predicting no change", "least_change_taken_as_resolved": "4%"}, "mean coordination number": {"bar": "missed, with an error in a change of 13% (15% among films), against a bar of 10% and 69% for predicting no change", "least_change_taken_as_resolved": "17%"}}}, "atoms_in_the_cell": {"Ba": 8, "O": 70, "Si": 6, "Ta": 20}, "density_g_per_cm3": 6.519, "youngs_modulus_gpa": 79.356, "mean_coordination": 5.882, "mean_bond_length_angstrom": 2.197, "formation_energy_ev_per_atom": -3.15, "bulk_modulus_gpa": 61.679, "shear_modulus_gpa": 30.864, "failures": [], "structure_from_the_learned_potential": {"cubic_cell_side_angstrom": 11.641, "positions_angstrom": {"Ba": [[11.276, 3.67, 3.209], [0.163, 10.573, 6.086], [6.105, 10.388, 10.739], [10.117, 5.065, 8.464], [10.186, 8.763, 11.516], [1.969, 6.198, 6.564], [7.964, 10.696, 3.94], [2.153, 1.666, 9.0]], "O": [[10.605, 3.192, 5.922], [6.185, 4.078, 3.6], [9.029, 0.176, 10.557], [4.487, 6.0, 4.07], [10.952, 6.595, 6.515], [4.397, 2.414, 1.731], [2.853, 7.393, 2.1], [9.862, 9.013, 5.117], [10.391, 11.022, 1.101], [5.311, 7.486, 1.843], [5.786, 10.684, 6.031], [7.642, 6.088, 1.086], [5.909, 5.892, 6.663], [8.575, 3.931, 2.316], [3.687, 9.729, 3.538], [10.326, 10.895, 8.146], [5.423, 6.3, 10.979], [3.153, 8.773, 8.352], [2.407, 1.697, 0.079], [7.363, 6.367, 8.773], [11.239, 6.74, 3.863], [5.99, 8.37, 7.705], [7.456, 10.87, 8.386], [0.002, 1.122, 10.419], [1.688, 0.169, 3.731], [1.535, 4.069, 1.258], [9.515, 2.795, 11.558], [7.313, 4.136, 10.937], [4.367, 4.924, 1.675], [4.146, 8.66, 11.205], [0.815, 3.894, 7.759], [4.141, 11.496, 0.861], [9.562, 2.164, 8.184], [3.85, 3.954, 6.384], [6.812, 1.613, 8.98], [3.329, 1.499, 5.494], [2.133, 7.4, 11.147], [0.695, 1.349, 6.884], [8.423, 8.666, 2.142], [7.621, 8.286, 10.852], [10.567, 0.073, 3.965], [2.98, 5.269, 11.387], [4.94, 0.436, 3.61], [0.314, 9.466, 3.023], [9.169, 5.899, 10.747], [0.343, 7.173, 1.235], [4.258, 8.173, 5.695], [6.657, 10.9, 1.648], [4.736, 11.262, 8.285], [8.216, 7.225, 6.507], [7.781, 3.937, 6.951], [1.472, 3.413, 5.296], [5.867, 2.081, 6.532], [5.55, 3.962, 8.712], [6.264, 1.46, 11.638], [3.538, 3.623, 3.816], [8.346, 2.775, 4.555], [2.18, 7.586, 4.433], [4.305, 3.08, 10.65], [8.219, 0.725, 6.538], [11.387, 1.576, 1.714], [10.765, 4.976, 0.991], [0.304, 5.472, 10.203], [0.624, 9.082, 9.809], [3.042, 10.513, 6.091], [2.66, 10.951, 10.467], [8.451, 6.49, 3.894], [6.2, 8.281, 3.919], [7.113, 1.76, 2.589], [1.507, 11.035, 1.162]], "Si": [[7.487, 3.159, 3.238], [4.677, 4.637, 3.239], [3.088, 3.044, 5.241], [2.646, 0.089, 0.306], [0.475, 2.885, 6.569], [6.864, 7.031, 7.359]], "Ta": [[0.94, 7.742, 3.0], [8.838, 2.522, 6.385], [3.362, 11.431, 4.443], [0.05, 11.439, 2.531], [5.615, 0.735, 1.823], [4.246, 7.903, 3.634], [9.039, 4.546, 0.537], [6.172, 2.771, 10.336], [9.723, 7.231, 5.245], [7.278, 6.527, 10.682], [7.331, 7.35, 2.626], [2.393, 9.047, 10.093], [1.039, 5.693, 0.158], [3.3, 3.406, 0.645], [4.485, 9.425, 6.997], [6.198, 0.352, 7.376], [3.98, 6.957, 0.416], [5.741, 3.998, 6.96], [9.025, 0.329, 8.659], [10.405, 1.089, 0.039]]}}, "structure_relaxed_by_dft": {"cubic_cell_side_angstrom": 11.522, "positions_angstrom": {"Ba": [[11.102, 3.639, 3.262], [0.178, 10.418, 6.045], [5.972, 10.311, 10.551], [10.003, 5.011, 8.39], [10.019, 8.751, 11.391], [2.056, 6.155, 6.681], [7.945, 10.593, 3.859], [2.217, 1.624, 8.885]], "O": [[10.468, 3.181, 5.961], [6.131, 3.954, 3.605], [8.886, 0.125, 10.46], [4.475, 5.889, 4.04], [10.861, 6.55, 6.473], [4.417, 2.383, 1.706], [2.783, 7.253, 2.083], [9.792, 8.937, 5.007], [10.191, 10.955, 1.183], [5.237, 7.4, 1.84], [5.671, 10.586, 5.888], [7.521, 6.016, 1.074], [5.835, 5.952, 6.575], [8.451, 3.86, 2.222], [3.594, 9.613, 3.473], [10.227, 10.655, 8.094], [5.326, 6.233, 10.804], [3.057, 8.645, 8.24], [2.337, 1.663, 0.112], [7.317, 6.345, 8.677], [11.083, 6.632, 3.793], [5.894, 8.367, 7.707], [7.339, 10.726, 8.248], [11.52, 1.008, 10.278], [1.749, 0.306, 3.6], [1.531, 4.044, 1.358], [9.471, 2.82, 11.336], [7.279, 4.151, 10.744], [4.361, 4.858, 1.63], [4.041, 8.598, 11.126], [0.87, 3.847, 7.723], [4.076, 11.363, 0.869], [9.404, 2.121, 8.139], [3.845, 3.924, 6.298], [6.658, 1.573, 8.85], [3.381, 1.457, 5.53], [2.095, 7.259, 10.974], [0.661, 1.297, 6.866], [8.379, 8.526, 2.175], [7.477, 8.272, 10.761], [10.516, 0.177, 4.001], [2.928, 5.162, 11.264], [4.947, 0.423, 3.574], [0.333, 9.417, 3.098], [9.115, 5.963, 10.67], [0.303, 7.186, 1.195], [4.206, 8.069, 5.649], [6.604, 10.718, 1.551], [4.649, 11.179, 8.127], [8.123, 7.313, 6.445], [7.776, 4.076, 6.858], [1.447, 3.316, 5.261], [6.094, 2.156, 6.349], [5.515, 3.972, 8.573], [6.26, 1.485, 11.519], [3.476, 3.528, 3.748], [8.387, 2.771, 4.479], [2.146, 7.43, 4.417], [4.241, 3.014, 10.513], [8.18, 0.645, 6.453], [11.31, 1.597, 1.654], [10.673, 4.953, 1.049], [0.291, 5.285, 10.135], [0.554, 8.983, 9.722], [2.934, 10.384, 6.008], [2.642, 10.856, 10.314], [8.326, 6.327, 3.912], [6.129, 8.218, 3.908], [7.127, 1.639, 2.599], [1.433, 10.82, 1.097]], "Si": [[7.445, 3.072, 3.206], [4.639, 4.53, 3.196], [3.062, 2.982, 5.2], [2.583, 0.049, 0.297], [0.463, 2.836, 6.551], [6.794, 7.064, 7.304]], "Ta": [[0.909, 7.667, 2.979], [8.677, 2.515, 6.347], [3.355, 11.318, 4.374], [0.052, 11.368, 2.527], [5.597, 0.698, 1.774], [4.171, 7.787, 3.625], [8.961, 4.538, 0.501], [6.103, 2.78, 10.196], [9.628, 7.159, 5.198], [7.19, 6.504, 10.58], [7.237, 7.243, 2.648], [2.327, 8.945, 9.987], [0.987, 5.622, 0.203], [3.243, 3.348, 0.659], [4.389, 9.369, 6.931], [6.162, 0.365, 7.212], [3.918, 6.856, 0.41], [5.747, 4.063, 6.817], [8.945, 0.255, 8.556], [10.282, 1.086, 0.018]]}}, "run_times": ["melt and quench on the learned potential PET-MAD-S 1.6 (with VASP's single points, to correct its pressure), 6 runs (102 to 104 atoms): 9,008 to 10,919 s each on 4 vCPUs (AMD EPYC).", "r²SCAN+rVV10 relaxation in VASP, 6 runs (102 to 104 atoms): 922 to 2,841 s each on 16 vCPUs (AMD EPYC).", "r²SCAN response to a field in VASP, 4 runs (102 to 104 atoms): 1,954 to 3,166 s each on 16 vCPUs (AMD EPYC).", "r²SCAN+rVV10 force constants in VASP, 4 runs (102 to 104 atoms): 578 to 1,176 s each on 16 vCPUs (AMD EPYC, Intel Xeon).", "r²SCAN+rVV10 elastic constants in VASP, 6 runs (102 to 104 atoms): 1,061 to 2,107 s each on 16 vCPUs (AMD EPYC, Intel Xeon).", "HSE06 levels in VASP, 4 runs (102 to 104 atoms): 272 to 440 s each on 16 vCPUs (AMD EPYC).", "r²SCAN optical spectrum in VASP, 4 runs (102 to 104 atoms): 741 to 1,504 s each on 16 vCPUs (AMD EPYC)."]}